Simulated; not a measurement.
{"step": "(MeCp)* + O* → cyclo[C(CH2)CHCHCHCH]* + OH*", "abbreviations": {"MeCp": "methylcyclopentadienyl, C6H7"}, "face": "Ru(0001)", "about": "Part of a network of reactions for the thermal atomic layer deposition of Ru on itself. The slab was cut from the crystal at rev-vdW-DF2's lattice (a = 2.711, c = 4.276 Å), and is 6.4 Å thick, with its lowest 50% of atoms held. In rev-vdW-DF2's tests of this slab with Cl, CO and an adatom, a finer k-mesh than the energies' moved an energy of adsorption by up to 0.01 eV (0.5%), a wider cell (where the site was the same) by 0.01 eV (0.6%), and more held layers by 0.07 eV (3.3%), where the percentages are of those energies' mean size.", "method": "Plane-wave PAW DFT in our DFT code. rev-vdW-DF2 made the structures and vibrations, from starts that learned potentials proposed, and r²SCAN+rVV10, optB88-vdW and RPBE are single points on those structures. optB88-vdW is close kin to rev-vdW-DF2, so their agreement shows little, and RPBE has no dispersion, so it binds large fragments too weakly. A star marks what is adsorbed. Each fragment is alone in its cell on a clean face, where a film that grows is crowded and rough. Energies are electronic, with no zero-point energy unless they say so. The slab is Ru64, with its lowest 32 atoms held, in a cell of 1.02 nm² by 25 Å, with a dipole correction. Its k-mesh is 2×2 shifted for structures and 3×3 shifted for energies, which are extrapolated from a Gaussian smearing of 0.2 eV. Each energy had a search for lower electronic states. rev-vdW-DF2's also tested for a magnet, and the other methods have spin only where it found one. Wavenumbers are with the slab held still, so by the reduced mass the stretch of a bond to one of its atoms is too low, by up to about half where that atom is much the lighter. Reactants and products are each at their lowest found, and apart, from runs that aren't among those timed here. Atoms count as bonded within 1.22 times the sum of their covalent radii plus 0.1 Å, and hollows of different stacking aren't told apart.", "search": "The learned potential PET-MAD began 18 scans and 40 guesses with the bonds half made, and refined the lowest, which it also tried at 24 other places. Another learned potential climbed from 32 copies of the lowest tops. DFT tried 4 of the lowest paths, and a lower one may exist. Moves between sites and conformers are taken to be faster than the step. One calculator jumped between all these structures, which is the likely cause of any warning on its trajectory's energy.", "known_errors": ["Against 15 barriers of small molecules on Ru, Rh, Ir and NiAl, derived from measurements (three are those of functionals that match molecular beams, one of them RPBE), the mean absolute error was 0.41 eV (46% of the mean size) in rev-vdW-DF2, 0.50 (55%) in r²SCAN+rVV10, 0.35 (39%) in optB88-vdW and 0.16 (18%) in RPBE. On average rev-vdW-DF2 put the 7 from the gas 0.56 eV (77%) too low, the 5 splittings on the surface 0.29 eV (31%) too low and the 3 recombinations 0.28 eV (22%) too high. In rev-vdW-DF2, 29 differences between them of over 0.2 eV (0.87 on average) were 58% off, and 86% had the right sign. So rev-vdW-DF2 missed our pass mark (0.2 eV and 25%, with differences under 50% off and 85% right in sign). RPBE met it. Trends between faces are barely tested. No measured case had a halogen, a precursor or a large ligand, or was on Mo or a silicide.", "A random 162 steps were searched again on PET-MAD alone, about three times as hard and from another seed. In rev-vdW-DF2 its top was over 0.1 eV lower (about 14% of a typical barrier) in 24, and that much higher in 11. Only 10 of the lower ones were converged saddles that lead to the products, and those were at most 0.5 eV lower.", "As a test of the program alone, VASP made r²SCAN+rVV10 single points on the same structures for 1099 steps of smaller fragments without spin. Its barriers differed from our DFT code's by a mean 0.004 eV (0.6% of their mean size), and by at most 0.03."], "outcome": "The top is a saddle that was converged on DFT's forces, with a negative curvature along its mode. DFT relaxations from its two sides gave the structures before and after it. Those could stop at 0.05 eV/Å, so either may be a shelf and no true minimum.", "top_above_the_reactants_eV": {"rev-vdW-DF2": 1.25, "r²SCAN+rVV10": 1.34, "optB88-vdW": 1.32, "RPBE": 1.36, "range": "0.11 eV, 8% of their mean size (0.09 eV without RPBE)"}, "reaction_energy_eV": {"rev-vdW-DF2": 0.14, "r²SCAN+rVV10": 0.14, "optB88-vdW": 0.17, "RPBE": 0.25, "range": "0.11 eV, 63% of their mean size (0.03 eV without RPBE)", "signs": "agree"}, "rates": {"about": "By transition-state theory, at kT/h over the highest in free energy of the top and the two sides, with no tunnelling, diffusion or count of equivalent paths. Where two fragments meet, a constant is per site, and is to be multiplied by both coverages. The adsorbate's atoms vibrate harmonically on a rigid slab, with imaginary modes and those under 50 cm⁻¹ raised to that, which understates the entropy of what is loosely bound.", "°C": [200, 300, 400], "forward": {"rev-vdW-DF2_zero_point_change_to_the_top_eV": -0.14, "rev-vdW-DF2_prefactor_over_the_top_at_300_°C_per_s": "2.8e+12", "log10_rate_constant_per_s": {"rev-vdW-DF2": [0.6, 2.7, 4.2], "r²SCAN+rVV10": [-0.4, 1.9, 3.5], "optB88-vdW": [-0.1, 2.1, 3.7], "RPBE": [-0.6, 1.7, 3.3], "range": [1.2, 1.0, 0.9], "range_without_RPBE": [1.0, 0.8, 0.7]}}, "backward": {"rev-vdW-DF2_zero_point_change_to_the_top_eV": -0.12, "rev-vdW-DF2_prefactor_over_the_top_at_300_°C_per_s": "6.6e+12", "log10_rate_constant_per_s": {"rev-vdW-DF2": [2.2, 4.1, 5.4], "r²SCAN+rVV10": [1.3, 3.3, 4.7], "optB88-vdW": [1.9, 3.8, 5.2], "RPBE": [2.3, 4.1, 5.4], "range": [1.0, 0.8, 0.7], "range_without_RPBE": [0.9, 0.8, 0.7]}}}, "in_rev-vdW-DF2": {"apart": {"(MeCp)*": "C to 1 Ru (×5)", "O*": "O to 3 Ru", "cyclo[C(CH2)CHCHCHCH]*": "C to 1 Ru (×5)", "OH*": "O to 3 Ru"}, "along_the_path": {"before": {"eV_against_the_top_on_the_structures_mesh": -0.83, "parting_C1–H3_Å": 1.15, "forming_H3–O14_Å": 2.87, "bonded": "H to 1 Ru; C to 1 Ru (×5); O to 3 Ru"}, "top": {"eV_against_the_top_on_the_structures_mesh": 0.0, "parting_C1–H3_Å": 1.38, "forming_H3–O14_Å": 1.35, "bonded": "C to 1 Ru (×5); H to 1 Ru; O to 2 Ru"}, "after": {"eV_against_the_top_on_the_structures_mesh": -1.02, "parting_C1–H3_Å": 3.51, "forming_H3–O14_Å": 0.97, "bonded": "C to 1 Ru (×5); O to 3 Ru"}}, "at_the_top": {"bonds_to_the_slab_Å": {"C1–Ru(s)": [2.38], "H3–Ru(s)": [1.93], "C6–Ru(s)": [2.16], "C8–Ru(s)": [2.31], "C10–Ru(s)": [2.31], "C12–Ru(s)": [2.16], "O14–Ru(s)": [2.01, 2.01]}, "own_bonds_Å": {"C1–H3": 1.38, "C1–C5": 1.47, "C5–C6": 1.46, "C6–C8": 1.48, "C8–C10": 1.43, "C5–C12": 1.46, "C10–C12": 1.48}, "bader_charge_e": -1.06, "bader_charges_e": {"C1": -0.21, "C5": -0.07, "C6": -0.13, "C8": -0.12, "C10": -0.12, "C12": -0.13, "O14": -0.91}, "work_function_eV": {"clean": 5.3, "with_it": 4.39}, "d_band_centre_of_the_bonded_atoms_when_clean_eV": -1.46, "largest_move_of_a_slab_atom_Å": 0.11, "wavenumbers_cm-1": "1369i 85 86 98 210 280 307 311 323 375 417 539 576 592 626 650 737 739 749 784 859 877 927 959 963 974 1031 1127 1152 1222 1277 1317 1320 1368 1384 1462 2935 3007 3063 3067 3086 3098", "structure_Å": "C1 0.00 0.00 2.41; H2 0.21 0.93 2.96; H3 -1.05 0.60 1.75; H4 -0.70 -0.64 2.98; C5 1.25 -0.73 2.12; C6 1.39 -2.18 2.13; H7 0.65 -2.81 2.61; C8 2.83 -2.48 2.19; H9 3.22 -3.41 2.61; C10 3.55 -1.24 2.19; H11 4.55 -1.12 2.61; C12 2.58 -0.14 2.13; H13 2.77 0.82 2.61; O14 -2.21 1.26 1.51; Ru(s) -0.26 0.14 0.05; Ru(s) 1.06 -2.22 -0.01; Ru(s) 3.77 -2.19 0.09; Ru(s) 2.44 0.18 -0.01; Ru(s) -3.07 0.14 0.08; Ru(s) -1.67 2.57 0.08"}}, "run_times": ["a search for a fragment's poses with the learned potential PET-MAD (77 atoms): 530 s on 16 vCPUs (AMD EPYC).", "a search for a step's saddles with the learned potential PET-MAD (78 atoms): 933 s on 16 vCPUs (Intel Xeon).", "rev-vdW-DF2 search for a saddle and its ends in our DFT code, with the learned potential PET-MAD choosing the steps, 2 runs (78 atoms): 484 to 1,292 s each on 16 vCPUs (AMD EPYC, Intel Xeon).", "rev-vdW-DF2 relaxation of a slab in our DFT code (64 atoms): 29 s on 16 vCPUs (AMD EPYC).", "rev-vdW-DF2 single point on a slab in our DFT code, with a search for lower electronic states, 3 runs (64 to 78 atoms): 18 to 456 s each on 16 vCPUs (AMD EPYC, Intel Xeon).", "r²SCAN+rVV10 single point on a slab in our DFT code, with a search for lower electronic states, 2 runs (64 to 78 atoms): 115 to 228 s each on 16 vCPUs (AMD EPYC).", "optB88-vdW single point on a slab in our DFT code, with a search for lower electronic states, 2 runs (64 to 78 atoms): 35 to 65 s each on 16 vCPUs (AMD EPYC).", "RPBE single point on a slab in our DFT code, with a search for lower electronic states, 2 runs (64 to 78 atoms): 31 to 154 s each on 16 vCPUs (AMD EPYC, Intel Xeon).", "searches for saddles and their ends with a learned potential, and not DFT (78 atoms): 5 s on one shared H100.", "rev-vdW-DF2 force constants of an adsorbate by finite differences in our DFT code, 3 runs (78 atoms): 372 to 777 s each on 16 vCPUs (AMD EPYC, Intel Xeon)."]}